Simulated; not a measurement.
{"series": "RhH(PF3)2* + H* → Rh(PF3)2* + H2*, on the clean faces of conductors", "what_changes": "the face", "about": "These values are gathered from the members' own records, and the series may have further members that aren't given here. A pair of members is compared in the methods that have both. The methods disagree on it if two put it in opposite orders, each by more than any stated margin, and it's otherwise too close to tell if one is within that margin. Signs are counted likewise. A percentage is null where the mean size is within the margin. Agreement between methods doesn't show that they're right.", "quantities": [{"quantity": "the reaction's energy, in eV", "methods_and_checks": ["Plane-wave PAW DFT. rev-vdW-DF2 made the structures and vibrations, from starts that learned potentials proposed, and r²SCAN+rVV10, optB88-vdW and RPBE are single points on those structures. optB88-vdW is close kin to rev-vdW-DF2, so their agreement shows little, and RPBE has no dispersion, so it binds large fragments too weakly. A star marks what is adsorbed. Each fragment is alone in its cell on a clean face, where a film that grows is crowded and rough. Energies are electronic, with no zero-point energy unless they say so. Against 9 binding energies of H, O and small molecules on Ru, Rh and Ir, derived from measurements, the mean absolute error was 0.33 eV (29% of the mean size) in rev-vdW-DF2, 0.49 (43%) in r²SCAN+rVV10, 0.33 (29%) in optB88-vdW and 0.29 (25%) in RPBE. In rev-vdW-DF2, all of them were too strong. RPBE's error is mostly that of NH₃ and two alkanes, which it binds too weakly or not at all. In rev-vdW-DF2, 7 differences between them of over 0.2 eV (0.61 on average) were 25% off, and 100% had the right sign. So rev-vdW-DF2 missed our pass mark (0.2 eV and 25%, with differences under 50% off and 85% right in sign). Trends between faces are barely tested. No measured case had a halogen, a precursor or a large ligand, or was on Mo or a compound. In all 26 whole reactions that were checked against tabulated enthalpies (of metal halides, carbonyls and RuO₄), all four methods put the way from the gaseous precursor to the film too far uphill, by a mean 1.6 to 1.9 eV a molecule (47% to 57% of the mean size). Their spread doesn't show this error, and how it's shared among the steps is unknown."], "members": [{"member": "Rh(111)", "note": "RhH(PF3)2* has a ligand that touches its Rh only by another atom than the usual P, which is 3.41 Å away.", "rev-vdW-DF2": 0.63, "r²SCAN+rVV10": 0.78, "optB88-vdW": 0.59, "RPBE": 0.43}, {"member": "RhAl(110)", "rev-vdW-DF2": 0.23, "r²SCAN+rVV10": 0.22, "optB88-vdW": 0.21, "RPBE": 0.21}], "agreement": {"margin": 0.05, "all methods but RPBE": {"on_each_member's_sign": {"agree": 2, "disagree": 0}, "on_each_pair's_order": {"agree": 1, "disagree": 0}}, "all methods": {"on_each_member's_sign": {"agree": 2, "disagree": 0}, "on_each_pair's_order": {"agree": 1, "disagree": 0}}, "r²SCAN+rVV10 against rev-vdW-DF2": {"on_each_member's_sign": {"agree": 2, "disagree": 0}, "on_each_pair's_order": {"agree": 1, "disagree": 0}, "mean_difference": 0.07, "mean_absolute_difference_as_percent_of_the_mean_size": 18.6, "mean_absolute_difference_in_changes_between_members_as_percent_of_their_mean_size": 40.0}, "optB88-vdW against rev-vdW-DF2": {"on_each_member's_sign": {"agree": 2, "disagree": 0}, "on_each_pair's_order": {"agree": 1, "disagree": 0}, "mean_difference": -0.03, "mean_absolute_difference_as_percent_of_the_mean_size": 7.0, "mean_absolute_difference_in_changes_between_members_as_percent_of_their_mean_size": 5.0}, "RPBE against rev-vdW-DF2": {"on_each_member's_sign": {"agree": 2, "disagree": 0}, "on_each_pair's_order": {"agree": 1, "disagree": 0}, "mean_difference": -0.11, "mean_absolute_difference_as_percent_of_the_mean_size": 25.6, "mean_absolute_difference_in_changes_between_members_as_percent_of_their_mean_size": 45.0}}}, {"quantity": "the barrier, as the rise from the reactants to the highest of them, the top and the products, in eV", "methods_and_checks": ["Plane-wave PAW DFT. rev-vdW-DF2 made the structures and vibrations, from starts that learned potentials proposed, and r²SCAN+rVV10, optB88-vdW and RPBE are single points on those structures. optB88-vdW is close kin to rev-vdW-DF2, so their agreement shows little, and RPBE has no dispersion, so it binds large fragments too weakly. A star marks what is adsorbed. Each fragment is alone in its cell on a clean face, where a film that grows is crowded and rough. Energies are electronic, with no zero-point energy unless they say so. Against 15 barriers of small molecules on Ru, Rh, Ir and NiAl, derived from measurements (three are those of functionals that match molecular beams, one of them RPBE), the mean absolute error was 0.41 eV (46% of the mean size) in rev-vdW-DF2, 0.50 (55%) in r²SCAN+rVV10, 0.35 (39%) in optB88-vdW and 0.16 (18%) in RPBE. On average rev-vdW-DF2 put the 7 from the gas 0.56 eV (77%) too low, the 5 splittings on the surface 0.29 eV (31%) too low and the 3 recombinations 0.28 eV (22%) too high. In rev-vdW-DF2, 29 differences between them of over 0.2 eV (0.87 on average) were 58% off, and 86% had the right sign. So rev-vdW-DF2 missed our pass mark (0.2 eV and 25%, with differences under 50% off and 85% right in sign). RPBE met it. Trends between faces are barely tested. No measured case had a halogen, a precursor or a large ligand, or was on Mo or a silicide. In all 26 whole reactions that were checked against tabulated enthalpies (of metal halides, carbonyls and RuO₄), all four methods put the way from the gaseous precursor to the film too far uphill, by a mean 1.6 to 1.9 eV a molecule (47% to 57% of the mean size). Their spread doesn't show this error, and how it's shared among the steps is unknown."], "members": [{"member": "Rh(111)", "note": "In DFT a rough band between a minimum of the reactants and one of the products showed no saddle above both, so the top is the highest minimum on it. RhH(PF3)2* has a ligand that touches its Rh only by another atom than the usual P, which is 3.41 Å away. ", "r²SCAN+rVV10": 1.4, "optB88-vdW": 0.93, "RPBE": 0.67}, {"member": "RhAl(110)", "note": "On the lowest proposed path DFT couldn't converge this step's saddle, so the barrier is only an estimate, which may be too high or too low.", "rev-vdW-DF2": 0.34, "r²SCAN+rVV10": 0.39, "optB88-vdW": 0.31, "RPBE": 0.3}]}]}